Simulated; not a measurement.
{"formula": "Bi2Se3", "space_group": "C2/m", "property": "doping limits", "method": {"name": "r²SCAN+rVV10 supercells of the charged native defects, at one k-point, corrected for their size, and set against HSE06's band edges", "program": "VASP 6.6.1, with our DFT code for the band edges and the permittivity, and pydefect 0.10.1 for the correction", "known_error": "Where two crystals' limits differed by 0.75 eV or more, the one with the lower value had reached the higher measured carrier density in 26 of 26 p-type pairs, mostly against three oxides, and 36 of 47 n-type ones, and in wide gaps the limits can be too hopeful by 0.7 eV or more."}, "notes": ["The limits are from vacancies of Bi and Se; interstitial Bi and Se; the antisites Se on Bi and Bi on Se. Net charges are in brackets, with any spin. With its electrons paired, each is taken at its usual charges. Unpaired electrons are tried where one of those states has a level for them. A listed state needn't be the defect's stable one anywhere in the gap, and at a high charge may include carriers that the host traps beside it. The supercell has 50 atoms, and its images lie 9.6 Å apart. There, at one mean-value k-point, away from Γ, VASP relaxed 29 defect structures with PBEsol, and then, with r²SCAN+rVV10, each defect's best at each charge that it held. A relaxation stops, often at its first step in the second functional, once it is predicted to gain under 4 meV more in the first or 8 meV in the second, and that gain is counted. One that runs out of steps may have up to 50 meV left. The size correction (after Kumagai and Oba) uses a static permittivity of 14 to 81 by axis.", "A limit is the Fermi level at which the first of these native defects costs nothing, and says nothing of whether a dopant dissolves or is shallow.", "The remaining notes are on the crystal's structure and ground state.", "The ground state's two gaps alone don't show whether spin–orbit coupling has inverted the bands.", "Without spin–orbit coupling, the gap in r²SCAN+rVV10 of a compound of Pb, Bi or Po can be far wider than the real one, as it is in PbTe and Bi₂Te₃.", "With spin–orbit coupling a gap in r²SCAN+rVV10 is usually too narrow, unless the bands are inverted, so it needn't be nearer the real one than the gap without."], "values": {"host_band_gap_eV": 0.84, "p_type_limit_above_valence_band_eV": null, "n_type_limit_below_conduction_band_eV": -0.18, "growth_for_these_limits": "the best for each doping"}, "structure": {"cell": {"a": 14.923, "b": 4.044, "c": 9.557, "beta": 93.8}, "sites": [["Bi", "4i", 0.0217, 0, 0.2916], ["Bi", "4i", 0.2331, 0, 0.6989], ["Se", "4i", 0.1705, 0, 0.1391], ["Se", "4i", 0.3597, 0, 0.5049], ["Se", "4i", 0.4323, 0, 0.1439]], "relaxed_in": "r²SCAN+rVV10", "starting_structure": "a calculated one from the Materials Cloud three-dimensional crystals database, as copied in the data set Massive Atomic Diversity"}, "ground_state": {"method": "r²SCAN+rVV10", "program": "our DFT code", "energy_above_hull_meV_per_atom": 62, "magnetic_order": "none"}, "notes_on_the_results": {"notes": ["Aligned by the mean electrostatic potential, HSE06's valence-band top lies 0.17 eV below r²SCAN+rVV10's, and its conduction-band bottom 0.09 eV above r²SCAN+rVV10's, whose gap is 0.59 eV with the supercell's settings. These values leave out spin–orbit coupling, which narrows the ground state's gap by 0.23 eV. The chemical potentials are bounded by the crystal's competing phases, calculated in our DFT code with r²SCAN+rVV10 at 0 K. Any lower form of its own formula is ignored.", "p-type limit: not settled, since the whole cell rearranged around one form of interstitial Bi (5+), which might pin first. The structures that did settle put it at 0.14 eV or more, counted from the valence-band top into the gap. With the Fermi level at that value, interstitial Bi (3+) costs nothing. This is with chemical potentials, counted from the elements at 0 K, of −0.62 eV for Bi and −0.22 eV for Se, in equilibrium with solid BiSe₂ from the Materials Project.", "In that growth, with the Fermi level at the valence-band top, the formation energies, in the order in which the donors would pin it, are −0.42 eV for interstitial Bi (3+), −0.19 eV for the Se vacancy (2+), 0.13 eV for interstitial Bi (5+), 0.16 eV for interstitial Bi (2+, spin 1/2), 0.67 eV for Se on Bi (+) and 0.68 eV for the Se vacancy (+, spin 1/2). Where a defect costs more at a greater charge, by these energies it never takes that charge with the Fermi level in the gap. Interstitial Bi (3+) has 6 Se at 2.83 to 2.92 Å and 2 Bi at 3.37 Å.", "n-type limit: −0.18 eV, counted from the conduction-band bottom into the gap, and so inside the band. Only with the Fermi level there would the Bi vacancy (3−) cost nothing. By HSE06's edges that is too near the edge to tell whether n-type doping is hindered. This is in the growth that favours n-type doping most, with chemical potentials, counted from the elements at 0 K, of −0.43 eV for Bi and −0.34 eV for Se, in equilibrium with solid Bi₈Se₉ from the Materials Project.", "In that growth, with the Fermi level at the conduction-band bottom, the formation energies, in the order in which the acceptors would pin it, are 0.53 eV for the Bi vacancy (3−), 0.95 eV for interstitial Se (2−), 1.77 eV for the Se vacancy (2−) and 1.09 eV for Bi on Se (−). Around the Bi vacancy (3−), its 5 nearest Se (at first 2.74 to 3.25 Å away) move by up to 0.3 Å outwards and 0.2 Å inwards.", "Interstitial Bi (4+) is left out, since it doesn't hold that charge here, and takes electrons from the valence band or from distant atoms. The Se vacancy (−) is left out, since it doesn't hold that charge here, and gives electrons to the conduction band or to distant atoms. Whether a defect holds a charge was tested only in PBEsol or r²SCAN, so a state that is left out might be held with the Fermi level between r²SCAN's band edge and HSE06's. The n-type limit lies beyond r²SCAN's own band edge, so such a state could pin the Fermi level sooner.", "The remaining notes are on the crystal's structure and ground state.", "The crystal lies 62 meV per atom above another structure of this formula, a measured one (COD 9011965) in space group R-3m."]}, "run_times": {"this_property": ["Our DFT code, r²SCAN single point, 2 runs (10 atoms): 9 s (40 k-points) and 14 s (144 k-points) on 4 vCPUs (AMD EPYC).", "Our DFT code, r²SCAN single point with band energies (10 atoms, 96 k-points, bands at 140 k-points): 14 s on 16 vCPUs (AMD EPYC).", "Our DFT code, r²SCAN single point with band energies, 5 runs (10 atoms): from 15 s (81 k-points, bands at 4 k-points) to 21 s (96 k-points, bands at 39 k-points) on 4 vCPUs (AMD EPYC), summing to 87 s.", "Our DFT code, HSE06 single point with band energies (10 atoms, 60 k-points, bands at 6 k-points): 3.0 min on 16 vCPUs (AMD EPYC).", "Our DFT code, r²SCAN DFPT Γ-point phonons, permittivity and Born charges with their ground state (10 atoms, 144 k-points, further k-points of its own for the field's response): 2.1 min on 16 vCPUs (AMD EPYC).", "pydefect, finite-size charge corrections, 39 runs: 2 to 4 s each on 4 vCPUs, summing to 1.9 min.", "Its runs, timed or not, include those on the perfect crystal, and any on an element, but not those behind its hull of competing phases."]}}